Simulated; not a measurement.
{"formula": "TiNiPt6", "space_group": "P4/mmm", "property": "Bader charges", "method": {"name": "r²SCAN, with Bader's analysis of the density", "program": "our DFT code", "known_error": "In our tests on over 100 crystals, our DFT code's and VASP's mean charges of an element differed by 0.01 e in the median, and by about 0.3 e at most, in perchlorates, where our DFT code's match a calculation with all the electrons."}, "notes": ["A Bader charge is not an oxidation state: in a salt it's usually smaller, and in an alloy it also counts how the atoms share the space.", "Our own script averages the atoms' charges, and gives any maximum of the density on a bond between two like atoms of a non-metal or metalloid to those atoms.", "Electrons between the atoms, as in an electride, count as an atom's unless the density has a maximum there.", "The values leave out spin–orbit coupling.", "The remaining notes are on the crystal's structure and ground state.", "A non-collinear magnetic order, of which none was calculated, may be lower.", "r²SCAN can give a metal moments that are too large, or that the real one lacks, and can choose the wrong order."], "values": {"mean_charges_e": {"Ti": 1.7, "Ni": 0.54, "Pt": -0.37}, "mean_basin_volumes_Å3": {"Ti": 8.6, "Ni": 10.2, "Pt": 16.5}}, "structure": {"cell": {"a": 5.499, "c": 3.886}, "sites": [["Ti", "1a", 0, 0, 0], ["Ni", "1c", 0.5, 0.5, 0], ["Pt", "2f", 0, 0.5, 0], ["Pt", "4k", 0.249, 0.249, 0.5]], "relaxed_in": "r²SCAN", "starting_structure": "a calculated one from the Alexandria database"}, "ground_state": {"method": "r²SCAN", "program": "our DFT code", "energy_above_hull_meV_per_atom": 0, "magnetic_order": "antiferromagnetic"}, "run_times": {"this_property": ["Our DFT code, r²SCAN single point with Bader charges (16 atoms, 400 k-points, spin-polarised): 41 s on 16 vCPUs (AMD EPYC)."]}}